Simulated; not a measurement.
{"material": "GaN with La on 33.3% of the cation sites, as a (0001) film at +2% biaxial strain", "series": ["GaN with 16 X on cation sites, in a cell of 48 formula units, as a film at +2% strain: the element X changes", "GaN with n La on cation sites, in a cell of 48 formula units, as a film at +2% strain: the number n changes", "GaN with 16 La on cation sites, in a cell of 48 formula units, as a film: the strain changes"], "method": "Plane-wave PAW DFT in our DFT code, with static nuclei, in a neutral periodic cell of 48 formula units, Ga32La16N48. Structures were searched with the learned potential PET-MAD, which also proposed the steps, and relaxed on r²SCAN+rVV10's forces at the k-point (¼, ¼, ¼). Values in r²SCAN, PBEsol and LDA are each relaxed again in that functional, on its own lattice, and HSE06's are single points on the r²SCAN+rVV10 structures. Energies, gaps and charges are taken on four k-points that include Γ, after a search for lower electronic states, which also tries spin in the main method, and in the others if the gap is narrow. A gap is between the last filled and the first empty level there, a defect's included. The smooth cutoff is centred at 570 eV, or 510 eV in HSE06. The film is a bulk cell with no surfaces, whose plane is held at this strain from the same composition's stress-free wurtzite phase (positive is tensile). Its height is free. The cations are in one fixed quasi-random arrangement. Coordinations are Hoppe's effective ones, with their weighted bond lengths. The dopants' and vacancies' sites aren't searched again in the reversed state, so it can differ in energy.", "known_errors": ["The checks against measurements give mean differences, for r²SCAN+rVV10 unless another method is named. Our marks were set beforehand. A value's is in brackets, and changes between compositions or stresses have to be within 50% of their size, with 80% going the right way.", "The polarisation, against the remanent one of AlScN, AlBN, AlYN, AlGdN, GaScN and ZnMgO films: 7% off on 15 values (mark 10%); the changes are 37% off; 6 of 6 go the right way. This met our marks.", "The steepest slope of a uniform reversal's energy against its polarisation, in stress-free cells, against alloy films' coercive fields: 4.0 times as large on 9 values (mark 50%). This missed our marks. In clamped AlScN it's 6 times. Films switch by nuclei and moving walls.", "That slope's relative changes, against those of coercive fields: the changes are 39% off; 12 of 14 go the right way. This met our marks.", "Barriers have no measured values. Other dopants weren't checked, nor the effects of vacancies.", "VASP's r²SCAN+rVV10 differs by 1% on 6 barriers (of 228 meV per formula unit on average).", "In undoped crystals, on 24 barriers (of 409 meV per formula unit on average), the differences from the RPA are 3% for r²SCAN+rVV10, 4% for r²SCAN, 8% for PBEsol, 4% for LDA and 2% for HSE06.", "The free path is searched twice, the second time harder, and the lower sound one is kept. ", "Our DFT code warns that the Berry phases' mesh is coarse, but 2×2×4 k-points changed 7 polarisations by 0.2% at most.", "Another quasi-random arrangement of the dopants changed 12 uniform barriers by 4% on average, and 19 meV per formula unit at most."], "starting_state": {"r²SCAN+rVV10": {"a_A": 3.5, "c_A": 5.411, "c_over_a": 1.546, "mean_u": 0.3897, "least_and_most_buckling_of_a_column_A": [0.19, 0.82], "volume_per_cation_site_A3": 28.7, "by_element": {"Ga": {"coordination": 3.9, "bond_A": 1.993, "bader_charge_e": 1.58}, "La": {"coordination": 4.1, "bond_A": 2.391, "bader_charge_e": 1.83}, "N": {"coordination": 3.2, "bond_A": 2.032, "bader_charge_e": -1.67}}, "mean_stress_in_the_plane_GPa": 3.5}, "gap_eV": {"r²SCAN+rVV10": 1.47, "HSE06": 2.25}}, "uniform_reversal": {"by the layered hexagonal structure": {"motion": "Each buckled layer flattens, and buckles the other way.", "no_band_to_a_reversed_state": "In r²SCAN+rVV10 the reversed state had 1 of its 24 columns turn back. It ended with a mean buckling of 0.56 Å the reversed way, 0 columns flat, and its atoms 0.32 Å rms sideways from their sites."}}, "run_times": ["one route's r²SCAN+rVV10 relaxations and elastic bands in our DFT code, with starts and steps from PET-MAD (96 atoms): 1,433 s on 8 vCPUs (Intel Xeon).", "r²SCAN+rVV10 single points in our DFT code, with a search for lower electronic states and Bader charges (96 atoms): 460 s on 8 vCPUs (AMD EPYC 9755).", "the phases, bands and saddle relaxed again in r²SCAN, in our DFT code, with steps from PET-MAD (96 atoms): 721 s on 8 vCPUs (Intel Xeon).", "r²SCAN single points in our DFT code, with a search for lower electronic states (96 atoms): 132 s on 8 vCPUs (Intel Xeon).", "the phases, bands and saddle relaxed again in PBEsol, in our DFT code, with steps from PET-MAD (96 atoms): 385 s on 8 vCPUs (Intel Xeon).", "PBEsol single points in our DFT code, with a search for lower electronic states (96 atoms): 135 s on 8 vCPUs (Intel Xeon).", "the phases, bands and saddle relaxed again in LDA, in our DFT code, with steps from PET-MAD (96 atoms): 636 s on 8 vCPUs (Intel Xeon).", "LDA single points in our DFT code, with a search for lower electronic states (96 atoms): 96 s on 8 vCPUs (Intel Xeon).", "HSE06 single points in our DFT code, with a search for lower electronic states (96 atoms): 47 s on one H100."]}